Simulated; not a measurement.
{"formula": "YHO", "space_group": "F-43m", "property": "relaxed structure and formation energy", "method": {"name": "r²SCAN", "program": "dft", "known_error": "On oxides and halides in our tests, it missed measured formation enthalpies by 0.07 eV per atom and volumes by 1% on average. Its competing phases and elements may have used any of our builds. Put on one zero, their energies agreed within 0.13 meV per atom in nine of ten, but about one magnetic run in fifty ended in another state."}, "notes": ["A learned potential took the relaxation's first steps, and DFT finished it. No distortion of lower symmetry was looked for, except any that an order of spins or orbitals brings, so the crystal may be unstable against one.", "The hull is built from a list of measured and predicted phases of these elements, in the same method. Most of those were relaxed by a learned potential and then loosely by DFT, which in a few left the potential's cell as it was.", "In our tests the cohesive energies of 22 transition metals missed by 0.4 eV per atom on average, and a compound carries its elements' errors in proportion.", "The formation energy leaves out zero-point energy, which matters with so much hydrogen.", "The formation energy is relative to hcp Y (ferromagnetic in r²SCAN, unlike the real metal; the moments lower that metal by about 40 meV per Y atom), O₂ molecules and H₂ molecules.", "The gap in r²SCAN is typically 20 to 30% too narrow, by our tests."], "values": {"formation_energy_eV_per_atom": -2.501, "energy_above_hull_meV_per_atom": 0, "cohesive_energy_eV_per_atom": 5.6, "band_gap_eV": 4.16, "gap_is_direct": false, "least_direct_gap_eV": 4.62, "density_g_per_cm3": 4.79, "volume_Å3_per_atom": 12.24, "magnetic_order": "none", "dimensions_of_bonding": 3, "is_polar": false, "nearest_neighbours_Å": {"Y–H": 2.28, "Y–O": 2.28}, "neighbours": {"Y": "4 O at 2.28 Å and 4 H at 2.28 Å [YO₄H₄ cube]", "O": "4 Y at 2.28 Å", "H": "4 Y at 2.28 Å"}, "shortest_distances_of_other_pairs_Å": {"Y–Y": 3.73}, "lowest_mixture_of_other_formulas": [{"formula": "Y2O3", "space_group": "Ia-3", "share_of_atoms": 0.556, "formation_energy_eV_per_atom": -3.871, "structure_is_from": "the Materials Project"}, {"formula": "YH3", "space_group": "P6_3cm", "share_of_atoms": 0.444, "formation_energy_eV_per_atom": -0.714, "structure_is_from": "the Materials Project"}], "energy_above_that_mixture_meV_per_atom": -33}, "measured": ["Measured on YHO (fcc): optical gap 3.6 eV (film, direct allowed transitions, approximate value)."], "structure": {"cell": {"a": 5.277}, "sites": [["Y", "4a", 0, 0, 0], ["O", "4c", 0.25, 0.25, 0.25], ["H", "4d", 0.75, 0.75, 0.75]], "relaxed_in": "r²SCAN", "before_relaxation": {"source": "a calculated one from the Open Quantum Materials Database", "space_group": "F-43m", "cell": {"a": 5.283}, "sites": [["Y", "4a", 0, 0, 0], ["O", "4c", 0.25, 0.25, 0.25], ["H", "4d", 0.75, 0.75, 0.75]]}}, "notes_on_the_results": {"notes": ["Through its 4 O and 4 H, Y shares edges with 12 Y.", "Another structure of this formula, one built by analogy with a form of NdOH, in space group P4/nmm, lies 10 meV per atom above the crystal.", "The relaxed crystal is itself among the listed phases, one from OQMD.", "No moments survive from a start with parallel spins.", "The band gap is indirect, from a point near k = (0.37, 0.37, 0.37) to a point near k = (0.52, 0, 0). The least direct gap lies at a point near k = (0.5, 0, 0). Here k is in the reciprocal axes of the conventional cell."]}, "run_times": {"relaxation_and_ground_state": ["The learned potential PET-MAD, first guess at the structure, which DFT may not use (3 atoms): 13 s on 4 vCPUs (AMD EPYC).", "r²SCAN single point, 2 runs (3 atoms): 3 s (6×6×6 k-mesh, spin-polarised) and 3 s (1,024 k-points) on 4 vCPUs (AMD EPYC).", "r²SCAN relaxation (3 atoms, 6×6×6 k-mesh, 4 steps): 3 s on 4 vCPUs (AMD EPYC).", "r²SCAN single point with band energies, 2 runs (3 atoms, 6×6×6 k-mesh): 5 s (bands at 70 k-points) and 5 s (bands at 19 k-points) on 4 vCPUs (Intel Xeon).", "Together these used 2.1 vCPU-minutes."]}}